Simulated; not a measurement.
{"formula": "La3CoSi2", "space_group": "Pnma", "property": "magnetic ground state among collinear orders", "method": {"name": "r²SCAN", "program": "dft", "known_error": "On metals of V to Ni other than oxides and halides in our tests, it told rightly whether a magnet has a net moment or is an antiferromagnet in 82 of 96, made strong magnets' net moments 14% too large on average, and gave moments to 13 of 22 that have no magnetic order. Its competing phases and elements may have used any of our builds. Put on one zero, their energies agreed within 0.13 meV per atom in nine of ten, but about one magnetic run in fifty ended in another state."}, "notes": ["The moments are spins alone, and a site's is that within a sphere whose radius is about 0.4 of its atom's shortest bond.", "A label such as La1 counts that element's sites, in the structure's order.", "r²SCAN puts the magnetic metals Cr, Fe and Co too low in energy beside many of their compounds, so one that has been made can seem unstable, most of all where that element is among its competing phases.", "Plain r²SCAN's moments in the antiferromagnetic metals that we tested were about right where the measured ones are large, but 1 to 2 μB too high where those are about 2 μB or less. Plain r²SCAN also gives moments, small or large, to many metals that have no magnetic order."], "caution": "Some of these results are doubtful; see the notes after them.", "structure": {"cell": {"a": 12.116, "b": 4.306, "c": 11.714}, "sites": [["La", "4c", 0.0592, 0.25, 0.1255], ["La", "4c", 0.2176, 0.25, 0.799], ["La", "4c", 0.3827, 0.25, 0.0578], ["Co", "4c", 0.1298, 0.25, 0.3613], ["Si", "4c", 0.2965, 0.25, 0.4881], ["Si", "4c", 0.4673, 0.25, 0.817]], "relaxed_in": "r²SCAN", "starting_structure": "a calculated one from the Alexandria database"}, "values": {"magnetic_order": "antiferromagnetic", "kind_of_order_is_decided_in_this_method": false, "net_moment_μB_per_formula_unit": 0.0, "site_moments_μB": {"La1": [0.07, -0.07], "La2": [0.11, -0.11], "La3": [0.11, -0.11, 0.08, -0.08], "Co": [1.1, -1.1]}, "list_of_orders": [{"order": "the ground state's order (spins opposed in none of the Co–Co pairs at 4.31 Å, none at 5.01 Å and half at 6.60 Å)", "energy_meV_per_magnetic_atom": -3.8}, {"order": "spins opposed in none of the Co–Co pairs at 4.31 Å, none at 5.01 Å and all at 6.60 Å", "energy_meV_per_magnetic_atom": -1.8}, {"order": "parallel spins on Co", "energy_meV_per_magnetic_atom": 0}, {"order": "spins opposed in none of the Co–Co pairs at 4.31 Å, half at 5.01 Å and half at 6.60 Å", "energy_meV_per_magnetic_atom": 2.2}, {"order": "spins opposed in all of the Co–Co pairs at 4.31 Å, half at 5.01 Å and none at 6.60 Å", "energy_meV_per_magnetic_atom": 17.5}]}, "ground_state": {"method": "r²SCAN", "program": "dft", "energy_above_hull_meV_per_atom": 29}, "notes_on_the_results": {"notes": ["By their coarse meshes of k-points, the list's energies can be several meV off.", "The magnetic order is undecided, since the lowest states are too close to rank with confidence. The values are for one of them. Spins are parallel out to 5.01 Å, and opposed in half of the Co–Co pairs at 6.60 Å and in half at 6.89 Å. The spins form alternating (101) layers, 2.3 to 3.9 Å apart.", "This is the lowest state found from 12 collinear starts. The list's distances and energies, per Co, are from rougher runs with fewer k-points, on the structure relaxed from parallel spins. With the full k-points, and relaxed only where that promised a gain, this state lies 2.2 meV per Co below the state whose large Co spins are parallel. Relaxing this order promised next to no gain, so its structure is the one to which the parallel start relaxed. The list leaves out further states, from +6.3 up."]}}